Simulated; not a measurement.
{"formula": "CrMoF6", "space_group": "R-3", "property": "lattice thermal conductivity", "of": {"temperature_K": 300}, "method": {"name": "the phonons' Boltzmann equation with three-phonon, four-phonon and isotope scattering but none by spins, and wave-like tunnelling between branches, on forces from r²SCAN+U", "program": "The DFT code, phono3py 4.13 and FourPhonon 1.3, with our own scripts for the force constants", "known_error": "In our test of r²SCAN near 300 K on 44 crystals that are bonded in three dimensions, it lay typically 13% above single crystals' measured values and 50% above polycrystals', and one in ten was off by a factor of 2. None of those was a metal or a magnet, or held hydrogen."}, "notes": ["Cr and Mo are ordered here on sites with like surroundings, over which a real sample may mix them at random. The conductivity is the ordered model's. Scattering by disorder is left out, so the disordered alloy's may be several times lower, above all where it mixes unlike masses.", "The conductivity is a mean over directions, for the perfect lattice as it is at 0 K, whether or not that survives to this temperature.", "The force constants were fitted to the forces in 170 randomly displaced supercells, with Born charges found by perturbation theory with PBEsol+U, on the crystal as relaxed in that, with a U of 2.8 eV on Cr and 4.38 eV on Mo.", "The forces are those of the ferrimagnetic state that was calculated, at 0 K. Heat that the spins carry is left out, and so is their scattering of phonons. That scattering would lower the lattice's part, above all where the spins are disordered. In our test at 300 K, MnF₂, MnO and MnTe, and NiO and Fe₂O₃ with a U, came out at 0.7 to 1.4 times their measured conductivities, but Cr₂O₃ at 3.4 times.", "The strongest bonds set the cubic forces' share, which says little of a loosely held atom.", "The carriers' medians are weighted by the heat that each mode carries, and that of the free path needn't be the product of the other two. These medians follow whichever modes still carry the heat, so more scattering can raise them.", "Branches are counted from the lowest at each wavevector.", "The phonons' mesh has 1,089 wavevectors, and a listed mode's share of the heat is that of all its equivalent wavevectors together. The modes nearest Γ also stand for the longer waves that the mesh misses, so their shares, and those of the lowest frequencies, depend on the mesh.", "Tunnelling between branches is in the conductivity, and is left out of the shares of the heat and of the medians.", "The grains' walls are taken to scatter every phonon. The values by axis within one grain have the bulk crystal's tunnelling.", "The heat capacity and the diffusivity too are the vibrations' alone.", "Wavevectors q are in the reciprocal axes of the conventional cell.", "The remaining notes are on the crystal's structure and ground state.", "The gap in r²SCAN+U may be too narrow, but a U on Mo or W can also open a gap in a crystal that is really a metal.", "r²SCAN+U can choose the wrong magnetic order, or give one to a crystal that really has none."], "values": {"conductivity_W_per_m_K": 11, "conductivity_by_axis_W_per_m_K": {"a": 9.8, "b": 9.8, "c": 14}, "isotopically_pure_conductivity_W_per_m_K": 11, "conductivity_in_100_nm_grains_W_per_m_K": 7.8, "conductivity_by_axis_within_one_100_nm_grain_W_per_m_K": {"a": 6.8, "b": 6.8, "c": 9.6}, "frequency_below_which_heat_is_carried_in_100_nm_grains_cm-1": {"50%": 81, "90%": 226}, "percent_of_heat_by_the_lowest_three_branches_in_100_nm_grains": 78, "lattice_thermal_diffusivity_mm2_per_s": 4.3, "isochoric_heat_capacity_MJ_per_m3_K": 2.61, "heat_carriers": {"median_free_path_nm": 36, "median_speed_km_per_s": 3.5, "median_lifetime_ps": 9.6, "percent_of_heat_capacity_that_carries_half_the_heat": 2.0}, "frequency_below_which_heat_is_carried_cm-1": {"50%": 65, "90%": 179}, "percent_of_heat_by_frequency_cm-1": {"0 to 50": 37, "50 to 100": 41, "100 to 150": 9, "150 to 200": 5, "200 to 250": 2, "250 to 300": 1, "over 300": 5}, "percent_of_heat_by_branch": {"1": 38, "2": 32, "3": 15, "4": 1, "5": 1, "6": 2, "7 to 24": 11}, "modes_that_carry_the_most_heat": [{"branch": 1, "at": "q = (1/11, 0, 0)", "equivalent_wavevectors": 6, "frequency_cm-1": 17, "speed_km_per_s": 4.2, "lifetime_ps": 76, "percent_of_heat": 4.4}, {"branch": 2, "at": "q = (1/11, 0, 0)", "equivalent_wavevectors": 6, "frequency_cm-1": 21, "speed_km_per_s": 4.6, "lifetime_ps": 61, "percent_of_heat": 4.3}, {"branch": 2, "at": "q = (0, 1/11, 1/3)", "equivalent_wavevectors": 6, "frequency_cm-1": 26, "speed_km_per_s": 4.0, "lifetime_ps": 51, "percent_of_heat": 2.7}, {"branch": 3, "at": "q = (1/11, 0, 0)", "equivalent_wavevectors": 6, "frequency_cm-1": 31, "speed_km_per_s": 5.4, "lifetime_ps": 26, "percent_of_heat": 2.6}, {"branch": 1, "at": "q = (0, 1/11, 1/3)", "equivalent_wavevectors": 6, "frequency_cm-1": 23, "speed_km_per_s": 2.9, "lifetime_ps": 57, "percent_of_heat": 1.6}, {"branch": 2, "at": "q = (2/11, −1/11, 1/3)", "equivalent_wavevectors": 6, "frequency_cm-1": 43, "speed_km_per_s": 4.8, "lifetime_ps": 19, "percent_of_heat": 1.1}, {"branch": 3, "at": "q = (1/11, 0, 1/3)", "equivalent_wavevectors": 6, "frequency_cm-1": 49, "speed_km_per_s": 5.1, "lifetime_ps": 12, "percent_of_heat": 1.0}, {"branch": 2, "at": "q = (1/11, 1/11, 1/3)", "equivalent_wavevectors": 6, "frequency_cm-1": 36, "speed_km_per_s": 4.0, "lifetime_ps": 24, "percent_of_heat": 1.0}], "heat_capacity_weighted_anharmonic_linewidth_percent_of_frequency": 1.7, "cubic_forces_at_classical_thermal_displacements_percent_of_harmonic": 18, "four_phonon_percent_of_heat_carrying_phonons_scattering": 8, "tunnelling_percent_of_conductivity": 3}, "structure": {"cell": {"a": 5.067, "c": 13.883}, "sites": [["Cr", "3a", 0, 0, 0], ["Mo", "3b", 0, 0, 0.5], ["F", "18f", 0.0156, 0.3725, 0.7467]], "relaxed_in": "r²SCAN+U (U = 1 eV on Cr and 2.7 eV on Mo)", "starting_structure": "a calculated one from the Materials Project"}, "ground_state": {"method": "r²SCAN+U", "program": "dft", "energy_above_hull_meV_per_atom": 0, "magnetic_order": "ferrimagnetic"}, "notes_on_the_results": {"notes": ["The conductivity would be 9% higher without four-phonon scattering, and 2% lower in the relaxation-time approximation.", "Our own correction for the longest sound waves, which phono3py's mesh samples poorly, gives 9% of the conductivity.", "Tunnelling isn't calculated again for the mean values without four-phonon scattering, with one isotope of each element and in grains, but is held at 0.32 W/(m K).", "By the fitted force constants, the lowest optical mode at Γ is 140 cm⁻¹, with 100% of its kinetic energy on F; and the lowest mode of the waves that double the cell, at q = (0, 1/2, 1), is 83 cm⁻¹, with 44% of its kinetic energy on Mo, 36% on F and 21% on Cr.", "A separate calculation of its harmonic spectrum, by frozen waves, found no imaginary mode at its own wavevectors.", "The remaining notes are on the crystal's structure and ground state.", "The crystal's relaxation began in space group P-1 with 8 atoms in the primitive cell, and ended within 0.03 Å of the higher symmetry of space group R-3."]}, "run_times": {"this_property": ["Drawing of randomly displaced supercells: 1 s on 4 vCPUs (Intel Xeon).", "r²SCAN+U single point, 112 runs (spin-polarised): from 6 s (40 atoms, 2×2×2 k-mesh) to 23 s (40 atoms, 16 k-points) on 16 vCPUs, summing to 26 min.", "r²SCAN+U single point, 62 runs (spin-polarised): from 16 s (24 atoms, 9 k-points) to 33 s (40 atoms, 6 k-points) on 4 vCPUs (AMD EPYC), summing to 23 min.", "PBEsol+U single point, 2 runs (8 atoms, spin-polarised): 9 s (108 k-points) and 12 s (432 k-points) on 4 vCPUs (AMD EPYC).", "PBEsol+U relaxation (8 atoms, 108 k-points, spin-polarised, 7 steps): 11 s on 16 vCPUs (AMD EPYC).", "PBEsol+U single point with band energies, 2 runs (8 atoms, 432 k-points, spin-polarised): 15 s (bands at 22 k-points) and 17 s (bands at 92 k-points) on 4 vCPUs (AMD EPYC).", "PBEsol+U DFPT permittivity and Born charges with their ground state (8 atoms, 98 k-points, spin-polarised): 23 s on 16 vCPUs (AMD EPYC).", "phono3py and FourPhonon, phonon Boltzmann transport with three-phonon scattering and randomly sampled four-phonon processes, after a fit of force constants to given forces (8 atoms, 1,089 three-phonon q-points): 3.0 min on 16 vCPUs (Intel Xeon).", "Together these used 9.5 vCPU-hours."]}}